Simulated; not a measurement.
{"material": "TaRu on InAlAs₂(001)", "family": "metallic compounds on III–V and II–VI semiconductors", "design": {"semiconductor": "InAlAs2", "face": "(001)", "contact": "TaRu"}, "name": "TaRu on InAlAs₂(001)", "semiconductor": "InAlAs2", "semiconductor_face": "(001)", "contact": "TaRu", "contact_structure": "relaxed from COD 1523017", "contact_space_group": "P4/mmm", "spin": "none, so any magnetic order is left out", "terminating_element": null, "segregated_element": null, "method": "Periodic cells of alternating semiconductor and contact, each with two interfaces and its own orientation of the contact, which takes the strain. The learned potential PET-MAD chose each cell's endings and arrangement. Our DFT code then relaxed all but the semiconductor's middle in r²SCAN (PAW, 480 eV). A barrier joins r²SCAN's Fermi level to the bulk's HSE06 band edges through the electrostatic potential in that middle, with spin–orbit coupling in the valence edge. It and the interface energy are means of the cell's two interfaces. The interface energy is against the bulk semiconductor and the strained contact, whose strain energy is the learned potential's, at the chemical potentials given, and against the pure element for any added atoms. A relaxation has settled once its forces are under 0.12 eV/Å and the next step promises under 0.03 eV, or once they are under 0.35 eV/Å and two steps have gained under 0.03 eV.", "check_against_measurements": {"summary": "This method failed its comparison with measurements on such contacts. Against 47 published barriers of cleanly laid contacts on III–V crystals, nearly all pure metals and two on an antimony-covered face, it was 0.30 eV off (root mean square), and 0.19 eV too low on average. The difference between two contacts on one crystal was 0.22 eV off, which is worse than the 0.17 eV of predicting none, though the difference between two semiconductors under one metal did beat that. These compounds, the ordered alloys and interface energies are unchecked. So these values are this method's, and aren't known to be a real contact's.", "properties": {}}, "notes": ["arsenic's chemical potential is against its layers as r²SCAN relaxed them, which lie much further apart than in grey arsenic", "every interface is clean and at 0 K; the search lets the outer 3 to 4 Å of each crystal mix, which for a reactive metal can take up most or all of the contact, as that may be only 11 Å thick", "the search is short and can miss the lowest arrangement, and the barriers have no image lowering or band bending", "the k-mesh is shifted to leave out the zone's centre, so states at a band's very edge aren't sampled; a negative barrier means that the Fermi level lies in the band, and its size is rough", "VASP supplied the band edges' small steps from the k-mesh to the true extrema, and the spin–orbit shift", "InAlAs₂ is an ordered crystal, which stands for the alloy with equal parts"], "caution": "Some of these results are doubtful; see the notes after them.", "electron_barrier_eV": 0.74, "hole_barrier_eV": 0.62, "hse06_band_gap_eV": 1.36, "interface_energy_J_per_m2": 0.6, "values_are": "means over the cells", "cells_without_a_result": 0, "barrier_standard_error_eV": 0.11, "barrier_standard_error_is": "from the difference between a cell's two interfaces", "chemical_potentials_against_the_elements_eV": {"In": -0.66, "Al": -0.66, "As": -0.33, "Ta": -0.35, "Ru": -0.35}, "cells": [{"contact_face": "(111)", "contact_strains_percent": [3.5, -3.5], "area_angstrom2": 69.1, "formula": "Al20As36In16Ru32Ta28", "electron_barrier_eV": 0.54, "hole_barrier_eV": 0.82, "interface_energy_J_per_m2": 0.59, "rough_electron_barriers_at_the_semiconductors_upper_and_lower_faces_from_the_field_in_its_middle_eV": [0.63, 0.45], "k_mesh": [4, 4, 1], "largest_force_eV_per_angstrom": 0.085, "relaxation_settled": true, "thickest_mixed_layer_angstrom": 0.0, "contact_atoms": 60, "contact_atoms_over_3.6_angstrom_from_the_semiconductors": 36, "structure_from_the_learned_potential": {"lattice_angstrom": [[8.311, 0.0, 0.0], [0.0, 8.311, 0.0], [-4.007, 4.145, 39.475]], "species": ["Ta", "Ta", "Ta", "Ta", "Ru", "Ru", "Ru", "Ru", "Ta", "Ta", "Ta", "Ta", "Ru", "Ru", "Ru", "Ru", "Al", "Al", "Al", "Al", "As", "As", "As", "As", "In", "In", "In", "In", "As", "As", "As", "As", "Al", "Al", "Al", "Al", "As", "As", "As", "As", "In", "In", "In", "In", "As", "As", "As", "As", "Al", "Al", "Al", "Al", "As", "As", "As", "As", "In", "In", "In", "In", "As", "As", "As", "As", "Al", "Al", "Al", "Al", "As", "As", "As", "As", "In", "In", "In", "In", "As", "As", "As", "As", "Al", "Al", "Al", "Al", "As", "As", "As", "As", "Ru", "Ru", "Ru", "Ru", "Ta", "Ta", "Ta", "Ta", "Ru", "Ru", "Ru", "Ru", "Ta", "Ta", "Ta", "Ta", "Ru", "Ru", "Ru", "Ru", "Ta", "Ta", "Ta", "Ta", "Ru", "Ru", "Ru", "Ru", "Ta", "Ta", "Ta", "Ta", "Ru", "Ru", "Ru", "Ru", "Ta", "Ta", "Ta", "Ta", "Ru", "Ru", "Ru", "Ru"], "cartesian_positions_angstrom": [[5.534, 5.053, -15.323], [5.483, 1.182, -15.325], [1.324, 2.978, -15.326], [1.373, 7.43, -15.329], [8.225, 5.199, -14.485], [8.037, 1.033, -14.396], [3.886, 3.132, -14.408], [4.068, 7.275, -14.492], [6.888, 3.138, -13.325], [6.837, 7.251, -13.361], [2.734, 1.028, -13.338], [2.681, 5.226, -13.379], [5.347, 5.234, -12.785], [5.366, 1.107, -12.773], [1.22, 3.059, -12.771], [1.202, 7.243, -12.784], [0.053, 0.996, -11.826], [0.075, 5.17, -11.856], [4.212, 7.308, -11.864], [4.19, 3.172, -11.834], [2.197, 3.829, -10.51], [6.358, 0.34, -10.522], [2.216, 7.996, -10.532], [6.377, 4.487, -10.543], [2.04, 1.82, -8.854], [2.049, 5.982, -8.869], [6.197, 2.352, -8.864], [6.207, 6.5, -8.877], [-0.02, 6.237, -7.269], [-0.029, 2.08, -7.259], [4.14, 6.231, -7.271], [4.133, 2.076, -7.261], [0.0, 0.0, -5.901], [0.0, 4.156, -5.901], [4.156, 8.311, -5.901], [4.156, 4.156, -5.901], [6.233, 0.0, -4.554], [6.233, 4.156, -4.554], [2.078, 0.0, -4.554], [2.078, 4.156, -4.554], [6.233, 6.233, -2.951], [6.233, 2.078, -2.951], [2.078, 6.233, -2.951], [2.078, 2.078, -2.951], [0.0, 6.233, -1.348], [0.0, 2.078, -1.348], [4.156, 6.233, -1.348], [4.156, 2.078, -1.348], [0.0, 0.0, 0.0], [0.0, 4.156, 0.0], [4.156, 8.311, 0.0], [4.156, 4.156, 0.0], [6.233, 0.0, 1.348], [6.233, 4.156, 1.348], [2.078, 0.0, 1.348], [2.078, 4.156, 1.348], [6.233, 6.233, 2.951], [6.233, 2.078, 2.951], [2.078, 6.233, 2.951], [2.078, 2.078, 2.951], [0.0, 6.233, 4.554], [0.0, 2.078, 4.554], [4.156, 6.233, 4.554], [4.156, 2.078, 4.554], [0.0, 0.0, 5.901], [0.0, 4.156, 5.901], [4.156, 8.311, 5.901], [4.156, 4.156, 5.901], [6.233, 0.008, 7.256], [6.232, 4.163, 7.255], [2.076, -0.02, 7.257], [2.078, 4.134, 7.251], [2.14, 6.208, 8.865], [6.293, 6.241, 8.868], [2.011, 2.053, 8.871], [6.167, 2.092, 8.872], [4.22, 6.688, 10.452], [0.066, 5.758, 10.448], [4.073, 2.503, 10.459], [8.229, 1.628, 10.455], [0.066, 7.786, 11.82], [4.216, 4.659, 11.825], [4.234, 0.53, 11.93], [0.08, 3.602, 11.926], [6.216, 3.241, 13.222], [2.062, 0.898, 13.223], [2.263, 5.284, 13.298], [6.429, 7.169, 13.3], [1.311, 3.107, 14.117], [5.466, 1.03, 14.118], [0.88, 7.228, 14.236], [5.039, 5.22, 14.237], [7.799, 4.952, 14.786], [3.646, 7.501, 14.788], [7.92, 1.2, 14.869], [3.766, 2.942, 14.866], [6.633, 7.245, 15.786], [2.477, 5.206, 15.785], [6.254, 3.125, 16.016], [2.099, 1.011, 16.014], [0.751, 3.33, 16.758], [4.907, 0.809, 16.76], [4.924, 5.404, 16.791], [0.769, 7.047, 16.79], [3.287, 7.257, 17.817], [7.817, 1.04, 17.537], [3.662, 3.098, 17.535], [7.445, 5.193, 17.815], [6.144, 2.901, 18.61], [1.996, 4.992, 18.633], [6.151, 7.458, 18.633], [1.988, 1.238, 18.61], [4.475, 1.029, 19.655], [0.319, 3.112, 19.655], [4.855, 5.175, 19.447], [0.7, 7.275, 19.447], [7.333, 5.387, 20.465], [3.179, 7.064, 20.469], [7.339, 0.848, 20.456], [3.185, 3.293, 20.457], [6.051, 3.111, 21.302], [1.51, 5.178, 21.51], [5.663, 7.275, 21.512], [1.894, 1.03, 21.306], [0.221, 7.456, 22.287], [4.369, 1.23, 22.309], [0.214, 2.914, 22.306], [4.375, 4.999, 22.291], [7.229, 5.195, 23.166], [3.07, 7.259, 23.172], [6.867, 1.038, 23.398], [2.713, 3.105, 23.403]]}, "structure_relaxed_in_r2scan": {"lattice_angstrom": [[8.311, 0.0, 0.0], [0.0, 8.311, 0.0], [-3.875, 4.154, 39.424]], "species": ["Ta", "Ta", "Ta", "Ta", "Ru", "Ru", "Ru", "Ru", "Ta", "Ta", "Ta", "Ta", "Ru", "Ru", "Ru", "Ru", "Al", "Al", "Al", "Al", "As", "As", "As", "As", "In", "In", "In", "In", "As", "As", "As", "As", "Al", "Al", "Al", "Al", "As", "As", "As", "As", "In", "In", "In", "In", "As", "As", "As", "As", "Al", "Al", "Al", "Al", "As", "As", "As", "As", "In", "In", "In", "In", "As", "As", "As", "As", "Al", "Al", "Al", "Al", "As", "As", "As", "As", "In", "In", "In", "In", "As", "As", "As", "As", "Al", "Al", "Al", "Al", "As", "As", "As", "As", "Ru", "Ru", "Ru", "Ru", "Ta", "Ta", "Ta", "Ta", "Ru", "Ru", "Ru", "Ru", "Ta", "Ta", "Ta", "Ta", "Ru", "Ru", "Ru", "Ru", "Ta", "Ta", "Ta", "Ta", "Ru", "Ru", "Ru", "Ru", "Ta", "Ta", "Ta", "Ta", "Ru", "Ru", "Ru", "Ru", "Ta", "Ta", "Ta", "Ta", "Ru", "Ru", "Ru", "Ru"], "cartesian_positions_angstrom": [[5.427, 5.14, -15.375], [5.39, 1.09, -15.347], [1.234, 3.064, -15.347], [1.269, 7.33, -15.376], [8.132, 5.188, -14.469], [8.116, 1.02, -14.452], [3.964, 3.137, -14.454], [3.976, 7.28, -14.47], [6.836, 3.1, -13.382], [6.806, 7.264, -13.403], [2.681, 1.057, -13.386], [2.65, 5.204, -13.406], [5.32, 5.272, -12.8], [5.278, 1.135, -12.774], [1.124, 3.021, -12.775], [1.165, 7.196, -12.8], [0.062, 0.958, -11.812], [0.023, 5.171, -11.851], [4.176, 7.296, -11.852], [4.215, 3.198, -11.814], [2.191, 3.834, -10.539], [6.347, 0.322, -10.54], [2.199, 7.999, -10.531], [6.356, 4.468, -10.532], [2.07, 1.832, -8.874], [2.055, 5.98, -8.882], [6.225, 2.323, -8.875], [6.21, 6.487, -8.883], [-0.017, 6.236, -7.269], [-0.006, 2.079, -7.264], [4.138, 6.232, -7.268], [4.15, 2.077, -7.263], [0.0, 0.0, -5.901], [0.0, 4.156, -5.901], [4.156, 8.311, -5.901], [4.156, 4.156, -5.901], [6.233, 0.0, -4.554], [6.233, 4.156, -4.554], [2.078, 0.0, -4.554], [2.078, 4.156, -4.554], [6.233, 6.233, -2.951], [6.233, 2.078, -2.951], [2.078, 6.233, -2.951], [2.078, 2.078, -2.951], [0.0, 6.233, -1.348], [0.0, 2.078, -1.348], [4.156, 6.233, -1.348], [4.156, 2.078, -1.348], [0.0, 0.0, 0.0], [0.0, 4.156, 0.0], [4.156, 8.311, 0.0], [4.156, 4.156, 0.0], [6.233, 0.0, 1.348], [6.233, 4.156, 1.348], [2.078, 0.0, 1.348], [2.078, 4.156, 1.348], [6.233, 6.233, 2.951], [6.233, 2.078, 2.951], [2.078, 6.233, 2.951], [2.078, 2.078, 2.951], [0.0, 6.233, 4.554], [0.0, 2.078, 4.554], [4.156, 6.233, 4.554], [4.156, 2.078, 4.554], [0.0, 0.0, 5.901], [0.0, 4.156, 5.901], [4.156, 8.311, 5.901], [4.156, 4.156, 5.901], [6.234, 0.006, 7.261], [6.233, 4.153, 7.264], [2.077, 0.004, 7.264], [2.079, 4.151, 7.261], [2.114, 6.232, 8.874], [6.27, 6.236, 8.874], [2.054, 2.075, 8.89], [6.209, 2.081, 8.89], [4.192, 6.702, 10.458], [0.036, 5.766, 10.458], [4.121, 2.53, 10.478], [8.277, 1.627, 10.478], [0.043, 7.767, 11.867], [4.198, 4.702, 11.868], [4.259, 0.546, 11.934], [0.103, 3.61, 11.934], [6.25, 3.246, 13.255], [2.094, 0.908, 13.255], [2.189, 5.284, 13.272], [6.346, 7.182, 13.272], [1.314, 3.1, 14.119], [5.47, 1.055, 14.119], [0.945, 7.231, 14.226], [5.102, 5.235, 14.225], [7.823, 5.04, 14.886], [3.668, 7.426, 14.885], [7.936, 1.193, 14.888], [3.78, 2.962, 14.888], [6.63, 7.275, 15.75], [2.475, 5.191, 15.749], [6.33, 3.121, 15.929], [2.175, 1.034, 15.928], [0.877, 3.283, 16.804], [5.032, 0.872, 16.804], [4.959, 5.356, 16.809], [0.803, 7.108, 16.809], [3.353, 7.28, 17.695], [7.861, 1.041, 17.5], [3.704, 3.114, 17.5], [7.508, 5.186, 17.696], [6.182, 2.945, 18.617], [2.075, 5.045, 18.635], [6.23, 7.422, 18.636], [2.026, 1.208, 18.616], [4.543, 1.02, 19.588], [0.388, 3.134, 19.587], [4.848, 5.182, 19.421], [0.692, 7.284, 19.421], [7.361, 5.35, 20.408], [3.204, 7.114, 20.407], [7.347, 0.912, 20.424], [3.192, 3.243, 20.423], [6.013, 3.134, 21.295], [1.545, 5.181, 21.478], [5.702, 7.285, 21.478], [1.859, 1.021, 21.294], [0.196, 7.418, 22.184], [4.393, 1.175, 22.219], [0.237, 2.977, 22.218], [4.35, 5.049, 22.184], [7.159, 5.207, 23.211], [3.0, 7.258, 23.213], [6.934, 1.04, 23.339], [2.782, 3.114, 23.338]]}}, {"contact_face": "(100)", "contact_strains_percent": [2.2, -1.7], "area_angstrom2": 103.6, "formula": "Al30As61In24Ru50Ta40", "electron_barrier_eV": 0.88, "hole_barrier_eV": 0.48, "interface_energy_J_per_m2": 0.64, "rough_electron_barriers_at_the_semiconductors_upper_and_lower_faces_from_the_field_in_its_middle_eV": [0.99, 0.77], "k_mesh": [4, 2, 1], "largest_force_eV_per_angstrom": 0.119, "relaxation_settled": true, "thickest_mixed_layer_angstrom": 0.0, "contact_atoms": 90, "contact_atoms_over_3.6_angstrom_from_the_semiconductors": 50, "structure_from_the_learned_potential": {"lattice_angstrom": [[4.156, 8.311, 0.0], [-8.311, 8.311, 0.0], [2.979, -3.871, 40.995]], "species": ["Ru", "Ru", "Ru", "Ru", "Ru", "Ru", "Ru", "Ru", "Ru", "Ru", "Ta", "Ta", "Ta", "Ta", "Ta", "Ta", "Ta", "Ta", "Ta", "Ta", "Ru", "Ru", "Ru", "Ru", "Ru", "Ru", "Ru", "Ru", "Ru", "Ru", "As", "As", "As", "Al", "As", "As", "As", "Al", "Al", "Al", "Al", "Al", "As", "As", "As", "As", "As", "As", "In", "In", "In", "In", "In", "In", "As", "As", "As", "As", "As", "As", "Al", "Al", "Al", "Al", "Al", "Al", "As", "As", "As", "As", "As", "As", "In", "In", "In", "In", "In", "In", "As", "As", "As", "As", "As", "As", "Al", "Al", "Al", "Al", "Al", "Al", "As", "As", "As", "As", "As", "As", "In", "In", "In", "In", "In", "In", "As", "As", "As", "As", "As", "As", "Al", "Al", "Al", "Al", "Al", "Al", "As", "As", "As", "As", "As", "As", "In", "In", "In", "In", "In", "In", "As", "As", "As", "As", "As", "As", "Al", "Al", "Al", "Al", "Al", "Al", "As", "As", "As", "As", "As", "As", "As", "Ru", "Ru", "Ru", "Ru", "Ru", "Ru", "Ru", "Ru", "Ru", "Ru", "Ta", "Ta", "Ta", "Ta", "Ta", "Ta", "Ta", "Ta", "Ta", "Ta", "Ru", "Ru", "Ru", "Ru", "Ru", "Ru", "Ru", "Ru", "Ru", "Ru", "Ta", "Ta", "Ta", "Ta", "Ta", "Ta", "Ta", "Ta", "Ta", "Ta", "Ru", "Ru", "Ru", "Ru", "Ru", "Ru", "Ru", "Ru", "Ru", "Ru", "Ta", "Ta", "Ta", "Ta", "Ta", "Ta", "Ta", "Ta", "Ta", "Ta"], "cartesian_positions_angstrom": [[-4.876, 10.739, -17.412], [-2.044, 12.051, -17.33], [0.549, 1.556, -17.402], [-3.258, 4.58, -17.287], [-0.348, 5.361, -17.224], [-6.98, 6.853, -17.251], [-4.048, 7.659, -17.261], [2.586, 6.134, -17.194], [1.844, 9.012, -17.249], [-1.086, 8.255, -17.178], [-1.293, 3.072, -16.014], [-0.027, 10.598, -16.033], [1.651, 3.878, -15.867], [-2.918, 9.81, -15.9], [-3.774, 13.068, -15.647], [-5.947, 8.879, -15.748], [-4.986, 5.622, -15.612], [-2.171, 6.486, -15.347], [3.682, 7.995, -15.461], [0.748, 7.226, -15.327], [-4.837, 10.973, -14.387], [0.541, 1.963, -14.458], [-1.894, 11.69, -14.412], [-0.2, 4.81, -14.401], [-3.152, 4.093, -14.391], [1.77, 9.644, -14.369], [-1.151, 8.896, -14.271], [-5.587, 13.945, -14.206], [-4.103, 8.119, -14.187], [-2.625, 14.811, -14.147], [-0.894, 6.674, -13.058], [2.522, 7.728, -13.026], [-4.429, 5.97, -13.043], [-6.35, 8.946, -12.95], [-1.163, 3.102, -12.959], [-3.111, 10.054, -12.894], [-0.022, 10.626, -12.919], [1.612, 3.74, -12.855], [-3.871, 12.786, -12.562], [-4.015, 8.112, -11.54], [-0.265, 8.444, -11.54], [-4.037, 4.229, -11.316], [-5.839, 12.425, -10.619], [-2.182, 12.526, -10.538], [-6.229, 8.376, -10.532], [1.975, 8.282, -10.577], [-1.805, 4.2, -10.442], [-2.133, 8.284, -10.055], [2.062, 6.15, -9.021], [-6.179, 10.461, -8.925], [-6.31, 6.244, -8.907], [2.116, 10.431, -8.902], [-2.142, 10.561, -8.778], [-2.063, 6.1, -8.649], [0.019, 10.394, -7.275], [-4.244, 6.232, -7.238], [-4.197, 10.404, -7.199], [-4.215, 14.557, -7.294], [0.042, 2.07, -7.293], [0.096, 6.214, -7.232], [0.0, 12.467, -5.901], [-4.156, 8.311, -5.901], [-4.156, 12.467, -5.901], [0.0, 0.0, -5.901], [0.0, 4.156, -5.901], [0.0, 8.311, -5.901], [-2.078, 12.467, -4.554], [-6.233, 8.311, -4.554], [-6.233, 12.467, -4.554], [2.078, 8.311, -4.554], [-2.078, 4.156, -4.554], [-2.078, 8.311, -4.554], [-2.078, 10.389, -2.951], [-6.233, 6.233, -2.951], [-6.233, 10.389, -2.951], [2.078, 6.233, -2.951], [2.078, 10.389, -2.951], [-2.078, 6.233, -2.951], [0.0, 10.389, -1.348], [-4.156, 6.233, -1.348], [-4.156, 10.389, -1.348], [-4.156, 14.545, -1.348], [0.0, 2.078, -1.348], [0.0, 6.233, -1.348], [0.0, 12.467, 0.0], [-4.156, 8.311, 0.0], [-4.156, 12.467, 0.0], [0.0, 0.0, 0.0], [0.0, 4.156, 0.0], [0.0, 8.311, 0.0], [-2.078, 12.467, 1.348], [-6.233, 8.311, 1.348], [-6.233, 12.467, 1.348], [2.078, 8.311, 1.348], [-2.078, 4.156, 1.348], [-2.078, 8.311, 1.348], [-2.078, 10.389, 2.951], [-6.233, 6.233, 2.951], [-6.233, 10.389, 2.951], [2.078, 6.233, 2.951], [2.078, 10.389, 2.951], [-2.078, 6.233, 2.951], [0.0, 10.389, 4.554], [-4.156, 6.233, 4.554], [-4.156, 10.389, 4.554], [-4.156, 14.545, 4.554], [0.0, 2.078, 4.554], [0.0, 6.233, 4.554], [0.0, 12.467, 5.901], [-4.156, 8.311, 5.901], [-4.156, 12.467, 5.901], [0.0, 0.0, 5.901], [0.0, 4.156, 5.901], [0.0, 8.311, 5.901], [-2.085, 12.497, 7.212], [-6.261, 8.418, 7.217], [-6.258, 12.539, 7.284], [2.086, 8.327, 7.33], [-2.048, 4.07, 7.288], [-2.055, 8.199, 7.188], [-1.976, 10.325, 8.643], [-2.256, 14.64, 8.745], [-1.989, 6.159, 8.854], [-6.412, 10.481, 8.893], [2.018, 6.264, 9.009], [-1.872, 2.062, 9.047], [-4.105, 10.216, 10.14], [-4.236, 6.24, 10.19], [-0.018, 10.305, 10.36], [-4.158, 14.563, 10.559], [-0.1, 6.286, 10.699], [0.122, 1.784, 10.733], [-3.828, 12.297, 11.306], [-0.228, 12.463, 11.41], [-4.18, 8.242, 11.551], [-0.208, 8.382, 12.007], [0.358, 2.699, 13.052], [-0.176, 5.592, 13.164], [-2.412, 8.681, 13.202], [-1.995, 12.413, 13.203], [-4.138, 15.429, 13.248], [-5.864, 7.808, 13.288], [-3.042, 4.873, 13.302], [-5.126, 11.75, 13.276], [1.397, 9.76, 13.408], [0.766, 7.589, 14.58], [-0.636, 0.764, 14.575], [-2.128, 6.646, 14.676], [-3.059, 10.667, 14.662], [-5.053, 5.868, 14.698], [-6.03, 9.909, 14.618], [-3.81, 13.464, 14.711], [-0.096, 11.435, 14.741], [1.526, 4.529, 14.758], [-1.382, 3.757, 14.757], [-4.035, 8.283, 15.659], [-1.159, 9.008, 15.687], [-6.901, 7.532, 15.79], [2.68, 6.654, 15.935], [1.663, 9.902, 16.04], [-0.341, 5.751, 16.208], [0.503, 2.506, 16.094], [-3.272, 4.931, 16.375], [-2.01, 12.434, 16.296], [-4.913, 11.65, 16.227], [-2.949, 10.158, 17.538], [-2.198, 7.264, 17.554], [-5.125, 6.508, 17.579], [3.682, 8.674, 17.585], [0.77, 7.844, 17.633], [-5.877, 9.394, 17.55], [-3.857, 13.977, 17.665], [-0.051, 10.942, 17.644], [1.585, 4.805, 17.744], [-1.266, 3.509, 17.704], [0.8, 2.511, 19.04], [-7.004, 7.499, 19.218], [-1.676, 12.519, 19.078], [-3.139, 5.006, 19.159], [1.903, 9.912, 19.114], [2.564, 6.638, 19.386], [-4.575, 11.674, 19.016], [-4.027, 8.35, 19.075], [-1.07, 9.106, 19.072], [-0.412, 5.801, 19.289], [1.827, 4.323, 20.7], [-5.779, 9.608, 20.662], [-5.017, 6.458, 20.628], [-2.141, 7.337, 20.651], [-1.107, 3.525, 20.662], [3.756, 8.945, 20.667], [-3.612, 13.504, 20.678], [-2.853, 10.359, 20.67], [0.081, 11.017, 20.68], [0.794, 8.13, 20.702], [0.761, 2.545, 22.28], [-6.957, 7.446, 22.216], [-1.627, 12.464, 22.092], [-2.868, 5.024, 21.924], [1.942, 10.059, 22.248], [2.813, 6.654, 22.181], [-4.598, 11.617, 22.262], [-4.062, 8.295, 22.318], [-1.119, 9.152, 22.334], [0.1, 5.86, 22.056]]}, "structure_relaxed_in_r2scan": {"lattice_angstrom": [[4.156, 8.311, 0.0], [-8.311, 8.311, 0.0], [2.872, -4.076, 41.025]], "species": ["Ru", "Ru", "Ru", "Ru", "Ru", "Ru", "Ru", "Ru", "Ru", "Ru", "Ta", "Ta", "Ta", "Ta", "Ta", "Ta", "Ta", "Ta", "Ta", "Ta", "Ru", "Ru", "Ru", "Ru", "Ru", "Ru", "Ru", "Ru", "Ru", "Ru", "As", "As", "As", "Al", "As", "As", "As", "Al", "Al", "Al", "Al", "Al", "As", "As", "As", "As", "As", "As", "In", "In", "In", "In", "In", "In", "As", "As", "As", "As", "As", "As", "Al", "Al", "Al", "Al", "Al", "Al", "As", "As", "As", "As", "As", "As", "In", "In", "In", "In", "In", "In", "As", "As", "As", "As", "As", "As", "Al", "Al", "Al", "Al", "Al", "Al", "As", "As", "As", "As", "As", "As", "In", "In", "In", "In", "In", "In", "As", "As", "As", "As", "As", "As", "Al", "Al", "Al", "Al", "Al", "Al", "As", "As", "As", "As", "As", "As", "In", "In", "In", "In", "In", "In", "As", "As", "As", "As", "As", "As", "Al", "Al", "Al", "Al", "Al", "Al", "As", "As", "As", "As", "As", "As", "As", "Ru", "Ru", "Ru", "Ru", "Ru", "Ru", "Ru", "Ru", "Ru", "Ru", "Ta", "Ta", "Ta", "Ta", "Ta", "Ta", "Ta", "Ta", "Ta", "Ta", "Ru", "Ru", "Ru", "Ru", "Ru", "Ru", "Ru", "Ru", "Ru", "Ru", "Ta", "Ta", "Ta", "Ta", "Ta", "Ta", "Ta", "Ta", "Ta", "Ta", "Ru", "Ru", "Ru", "Ru", "Ru", "Ru", "Ru", "Ru", "Ru", "Ru", "Ta", "Ta", "Ta", "Ta", "Ta", "Ta", "Ta", "Ta", "Ta", "Ta"], "cartesian_positions_angstrom": [[-5.0, 11.21, -17.404], [-2.069, 12.1, -17.364], [0.406, 2.108, -17.434], [-3.297, 4.536, -17.298], [-0.386, 5.264, -17.226], [-7.042, 6.807, -17.23], [-4.122, 7.612, -17.269], [2.56, 6.039, -17.231], [1.794, 9.088, -17.255], [-1.14, 8.25, -17.208], [-1.492, 3.141, -15.86], [-0.199, 10.625, -16.056], [1.501, 3.964, -15.757], [-3.102, 9.852, -16.019], [-3.833, 13.074, -15.676], [-6.074, 8.974, -15.933], [-5.082, 5.656, -15.65], [-2.238, 6.524, -15.345], [3.65, 8.052, -15.593], [0.731, 7.283, -15.391], [-4.969, 11.004, -14.39], [0.39, 1.956, -14.425], [-2.039, 11.662, -14.414], [-0.329, 4.819, -14.294], [-3.35, 4.097, -14.309], [1.591, 9.679, -14.33], [-1.328, 8.944, -14.383], [-5.654, 13.998, -14.23], [-4.244, 8.166, -14.295], [-2.712, 14.818, -14.168], [-0.915, 6.822, -13.098], [2.622, 7.821, -13.094], [-4.572, 6.046, -13.045], [-6.282, 9.098, -12.985], [-1.307, 3.111, -12.885], [-3.249, 10.058, -12.89], [-0.211, 10.56, -12.86], [1.533, 3.764, -12.808], [-3.936, 12.823, -12.571], [-3.99, 8.087, -11.57], [-0.115, 8.438, -11.47], [-4.111, 4.239, -11.395], [-5.867, 12.467, -10.613], [-2.239, 12.512, -10.545], [-6.214, 8.374, -10.585], [2.108, 8.32, -10.516], [-1.925, 4.162, -10.404], [-2.083, 8.261, -10.094], [2.061, 6.184, -8.998], [-6.18, 10.45, -8.96], [-6.325, 6.25, -8.924], [2.091, 10.406, -8.829], [-2.164, 10.534, -8.783], [-2.043, 6.132, -8.629], [-0.018, 10.394, -7.259], [-4.253, 6.225, -7.255], [-4.217, 10.397, -7.208], [-4.213, 14.557, -7.282], [0.054, 2.078, -7.284], [0.105, 6.216, -7.21], [0.0, 12.467, -5.901], [-4.156, 8.311, -5.901], [-4.156, 12.467, -5.901], [0.0, 0.0, -5.901], [0.0, 4.156, -5.901], [0.0, 8.311, -5.901], [-2.078, 12.467, -4.554], [-6.233, 8.311, -4.554], [-6.233, 12.467, -4.554], [2.078, 8.311, -4.554], [-2.078, 4.156, -4.554], [-2.078, 8.311, -4.554], [-2.078, 10.389, -2.951], [-6.233, 6.233, -2.951], [-6.233, 10.389, -2.951], [2.078, 6.233, -2.951], [2.078, 10.389, -2.951], [-2.078, 6.233, -2.951], [0.0, 10.389, -1.348], [-4.156, 6.233, -1.348], [-4.156, 10.389, -1.348], [-4.156, 14.545, -1.348], [0.0, 2.078, -1.348], [0.0, 6.233, -1.348], [0.0, 12.467, 0.0], [-4.156, 8.311, 0.0], [-4.156, 12.467, 0.0], [0.0, 0.0, 0.0], [0.0, 4.156, 0.0], [0.0, 8.311, 0.0], [-2.078, 12.467, 1.348], [-6.233, 8.311, 1.348], [-6.233, 12.467, 1.348], [2.078, 8.311, 1.348], [-2.078, 4.156, 1.348], [-2.078, 8.311, 1.348], [-2.078, 10.389, 2.951], [-6.233, 6.233, 2.951], [-6.233, 10.389, 2.951], [2.078, 6.233, 2.951], [2.078, 10.389, 2.951], [-2.078, 6.233, 2.951], [0.0, 10.389, 4.554], [-4.156, 6.233, 4.554], [-4.156, 10.389, 4.554], [-4.156, 14.545, 4.554], [0.0, 2.078, 4.554], [0.0, 6.233, 4.554], [0.0, 12.467, 5.901], [-4.156, 8.311, 5.901], [-4.156, 12.467, 5.901], [0.0, 0.0, 5.901], [0.0, 4.156, 5.901], [0.0, 8.311, 5.901], [-2.083, 12.492, 7.202], [-6.253, 8.426, 7.207], [-6.258, 12.531, 7.283], [2.08, 8.328, 7.322], [-2.052, 4.084, 7.287], [-2.056, 8.204, 7.191], [-1.969, 10.329, 8.644], [-2.246, 14.637, 8.709], [-1.976, 6.172, 8.868], [-6.397, 10.471, 8.907], [2.02, 6.261, 8.995], [-1.871, 2.066, 9.03], [-4.086, 10.268, 10.159], [-4.242, 6.263, 10.171], [-0.008, 10.31, 10.369], [-4.147, 14.601, 10.511], [-0.074, 6.261, 10.729], [0.114, 1.75, 10.734], [-3.836, 12.361, 11.336], [-0.154, 12.488, 11.398], [-4.191, 8.268, 11.547], [-0.278, 8.369, 11.991], [0.341, 2.71, 13.03], [-0.115, 5.565, 13.191], [-2.437, 8.655, 13.211], [-1.954, 12.407, 13.155], [-4.122, 15.433, 13.261], [-5.863, 7.77, 13.301], [-2.925, 4.857, 13.249], [-5.179, 11.744, 13.237], [1.276, 9.692, 13.468], [0.761, 7.537, 14.674], [-0.698, 0.807, 14.5], [-2.084, 6.616, 14.695], [-2.976, 10.677, 14.635], [-4.998, 5.848, 14.683], [-6.038, 9.901, 14.608], [-3.736, 13.449, 14.7], [-0.023, 11.469, 14.713], [1.558, 4.488, 14.79], [-1.346, 3.794, 14.806], [-4.028, 8.283, 15.7], [-1.137, 8.976, 15.749], [-6.897, 7.52, 15.814], [2.699, 6.56, 16.025], [1.671, 9.869, 16.08], [-0.296, 5.699, 16.292], [0.466, 2.439, 16.089], [-3.213, 4.939, 16.398], [-1.907, 12.426, 16.24], [-4.844, 11.592, 16.117], [-2.958, 10.27, 17.582], [-2.185, 7.228, 17.571], [-5.133, 6.486, 17.583], [3.675, 8.593, 17.577], [0.801, 7.763, 17.656], [-5.91, 9.514, 17.579], [-3.81, 13.748, 17.692], [-0.062, 10.995, 17.675], [1.645, 4.474, 17.746], [-1.276, 3.481, 17.743], [0.629, 2.395, 19.155], [-7.029, 7.428, 19.125], [-1.662, 12.524, 19.183], [-3.103, 4.984, 19.256], [1.844, 9.84, 19.127], [2.56, 6.492, 19.388], [-4.67, 11.571, 19.131], [-4.038, 8.324, 19.018], [-1.074, 9.058, 19.027], [-0.35, 5.689, 19.356], [1.728, 4.179, 20.742], [-5.857, 9.497, 20.678], [-5.098, 6.466, 20.629], [-2.189, 7.303, 20.63], [-1.201, 3.43, 20.717], [3.694, 8.757, 20.675], [-3.681, 13.392, 20.729], [-2.898, 10.34, 20.668], [0.016, 11.0, 20.693], [0.746, 8.01, 20.679], [0.635, 2.386, 22.342], [-7.115, 7.33, 22.197], [-1.662, 12.436, 22.252], [-3.047, 5.017, 22.017], [1.861, 9.926, 22.242], [2.597, 6.434, 22.182], [-4.696, 11.486, 22.322], [-4.065, 8.311, 22.194], [-1.088, 9.108, 22.209], [-0.187, 5.741, 22.095]]}}, {"contact_face": "(001)", "contact_strains_percent": [-3.5, -3.5], "area_angstrom2": 69.1, "formula": "Al20As36In16Ru40Ta32", "electron_barrier_eV": 0.79, "hole_barrier_eV": 0.57, "interface_energy_J_per_m2": 0.58, "rough_electron_barriers_at_the_semiconductors_upper_and_lower_faces_from_the_field_in_its_middle_eV": [1.2, 0.38], "depth_of_the_deepest_atom_whose_bonding_differs_from_the_bulks_angstrom": 4.2, "k_mesh": [4, 4, 1], "largest_force_eV_per_angstrom": 0.091, "relaxation_settled": true, "thickest_mixed_layer_angstrom": 0.0, "contact_atoms": 72, "contact_atoms_over_3.6_angstrom_from_the_semiconductors": 40, "structure_from_the_learned_potential": {"lattice_angstrom": [[8.311, 0.0, 0.0], [0.0, 8.311, 0.0], [-0.015, 2.38, 41.353]], "species": ["Ta", "Ta", "Ta", "Ta", "Ta", "Ta", "Ta", "Ta", "Ru", "Ru", "Ru", "Ru", "Ru", "Ru", "Ru", "Ru", "Al", "Al", "Al", "Al", "As", "As", "As", "As", "In", "In", "In", "In", "As", "As", "As", "As", "Al", "Al", "Al", "Al", "As", "As", "As", "As", "In", "In", "In", "In", "As", "As", "As", "As", "Al", "Al", "Al", "Al", "As", "As", "As", "As", "In", "In", "In", "In", "As", "As", "As", "As", "Al", "Al", "Al", "Al", "As", "As", "As", "As", "In", "In", "In", "In", "As", "As", "As", "As", "As", "As", "Al", "Al", "Al", "Al", "As", "As", "Ru", "Ru", "Ru", "Ru", "Ru", "Ru", "Ru", "Ru", "Ta", "Ta", "Ta", "Ta", "Ta", "Ta", "Ta", "Ta", "Ru", "Ru", "Ru", "Ru", "Ru", "Ru", "Ru", "Ru", "Ta", "Ta", "Ta", "Ta", "Ta", "Ta", "Ta", "Ta", "Ru", "Ru", "Ru", "Ru", "Ru", "Ru", "Ru", "Ru", "Ta", "Ta", "Ta", "Ta", "Ta", "Ta", "Ta", "Ta", "Ru", "Ru", "Ru", "Ru", "Ru", "Ru", "Ru", "Ru"], "cartesian_positions_angstrom": [[4.17, 3.756, -14.784], [0.014, 3.758, -14.784], [4.171, -0.137, -14.853], [0.015, -0.138, -14.854], [6.247, 6.126, -14.742], [2.09, 6.126, -14.743], [2.091, 1.657, -14.773], [6.25, 1.657, -14.772], [6.248, 3.884, -13.196], [2.093, 3.884, -13.196], [4.17, 5.98, -13.152], [4.171, 1.798, -12.897], [0.014, 5.98, -13.148], [0.015, 1.798, -12.899], [2.094, -0.253, -12.871], [6.25, -0.253, -12.87], [6.249, 5.87, -11.622], [2.096, 5.871, -11.623], [6.25, 1.92, -11.539], [2.093, 1.92, -11.539], [4.171, 3.94, -11.522], [0.016, 3.94, -11.522], [4.172, -0.306, -11.448], [0.017, -0.305, -11.447], [6.232, 6.071, -8.94], [2.076, 6.072, -8.939], [6.229, 2.025, -8.883], [2.073, 2.024, -8.884], [0.001, 6.234, -7.298], [-0.003, 2.078, -7.266], [4.157, 6.234, -7.296], [4.152, 2.079, -7.266], [0.0, 0.0, -5.901], [0.0, 4.156, -5.901], [4.156, 8.311, -5.901], [4.156, 4.156, -5.901], [6.233, 0.0, -4.554], [6.233, 4.156, -4.554], [2.078, 0.0, -4.554], [2.078, 4.156, -4.554], [6.233, 6.233, -2.951], [6.233, 2.078, -2.951], [2.078, 6.233, -2.951], [2.078, 2.078, -2.951], [0.0, 6.233, -1.348], [0.0, 2.078, -1.348], [4.156, 6.233, -1.348], [4.156, 2.078, -1.348], [0.0, 0.0, 0.0], [0.0, 4.156, 0.0], [4.156, 8.311, 0.0], [4.156, 4.156, 0.0], [6.233, 0.0, 1.348], [6.233, 4.156, 1.348], [2.078, 0.0, 1.348], [2.078, 4.156, 1.348], [6.233, 6.233, 2.951], [6.233, 2.078, 2.951], [2.078, 6.233, 2.951], [2.078, 2.078, 2.951], [0.0, 6.233, 4.554], [0.0, 2.078, 4.554], [4.156, 6.233, 4.554], [4.156, 2.078, 4.554], [0.0, 0.0, 5.901], [0.0, 4.156, 5.901], [4.156, 8.311, 5.901], [4.156, 4.156, 5.901], [6.264, -0.049, 7.31], [6.223, 4.077, 7.184], [2.046, -0.052, 7.309], [2.088, 4.073, 7.185], [6.149, 6.079, 8.858], [2.156, 6.076, 8.856], [2.152, 2.047, 8.914], [6.148, 2.051, 8.914], [8.309, 5.348, 10.276], [8.307, 2.844, 10.32], [4.152, 6.803, 10.334], [4.149, 2.794, 10.382], [2.08, 0.084, 12.619], [6.218, 0.087, 12.62], [4.153, 6.148, 12.637], [8.309, 6.09, 12.653], [4.156, 2.138, 12.701], [8.306, 2.234, 12.737], [2.099, 4.143, 12.82], [6.202, 4.142, 12.821], [8.307, 0.017, 13.978], [2.073, 6.293, 14.087], [4.151, 0.015, 14.065], [6.229, 6.294, 14.086], [2.075, 2.092, 14.322], [6.226, 2.092, 14.332], [4.15, 4.188, 14.375], [8.306, 4.189, 14.401], [0.001, 6.417, 15.941], [-0.002, 1.931, 15.904], [4.149, 6.414, 15.954], [2.07, -0.1, 16.013], [4.149, 1.935, 15.913], [6.236, -0.104, 16.011], [2.074, 4.305, 15.974], [6.229, 4.308, 15.973], [4.151, 0.029, 17.925], [2.073, 6.264, 17.904], [4.15, 4.178, 17.526], [2.072, 2.115, 17.535], [8.307, 0.028, 17.919], [6.23, 6.265, 17.904], [8.306, 4.179, 17.519], [6.229, 2.114, 17.527], [2.073, 0.197, 19.497], [8.308, 6.092, 19.489], [2.074, 4.029, 19.487], [8.309, 2.268, 19.501], [6.231, 0.198, 19.494], [4.152, 6.092, 19.49], [6.231, 4.027, 19.483], [4.152, 2.268, 19.502], [4.152, 0.02, 21.065], [2.074, 6.267, 21.058], [4.152, 4.181, 21.464], [2.075, 2.11, 21.462], [8.307, 0.02, 21.066], [6.23, 6.266, 21.057], [8.308, 4.18, 21.464], [6.23, 2.111, 21.462], [2.076, -0.134, 23.025], [8.309, 6.418, 23.038], [2.076, 4.357, 23.033], [8.309, 1.939, 23.028], [6.232, -0.133, 23.023], [4.154, 6.419, 23.038], [6.231, 4.358, 23.032], [4.154, 1.938, 23.029], [4.153, 0.022, 24.997], [2.076, 6.267, 25.009], [4.153, 4.182, 24.619], [2.075, 2.108, 24.602], [8.308, 0.022, 24.995], [6.232, 6.267, 25.008], [8.308, 4.182, 24.618], [6.231, 2.108, 24.601]]}, "structure_relaxed_in_r2scan": {"lattice_angstrom": [[8.311, 0.0, 0.0], [0.0, 8.311, 0.0], [0.004, 2.427, 41.407]], "species": ["Ta", "Ta", "Ta", "Ta", "Ta", "Ta", "Ta", "Ta", "Ru", "Ru", "Ru", "Ru", "Ru", "Ru", "Ru", "Ru", "Al", "Al", "Al", "Al", "As", "As", "As", "As", "In", "In", "In", "In", "As", "As", "As", "As", "Al", "Al", "Al", "Al", "As", "As", "As", "As", "In", "In", "In", "In", "As", "As", "As", "As", "Al", "Al", "Al", "Al", "As", "As", "As", "As", "In", "In", "In", "In", "As", "As", "As", "As", "Al", "Al", "Al", "Al", "As", "As", "As", "As", "In", "In", "In", "In", "As", "As", "As", "As", "As", "As", "Al", "Al", "Al", "Al", "As", "As", "Ru", "Ru", "Ru", "Ru", "Ru", "Ru", "Ru", "Ru", "Ta", "Ta", "Ta", "Ta", "Ta", "Ta", "Ta", "Ta", "Ru", "Ru", "Ru", "Ru", "Ru", "Ru", "Ru", "Ru", "Ta", "Ta", "Ta", "Ta", "Ta", "Ta", "Ta", "Ta", "Ru", "Ru", "Ru", "Ru", "Ru", "Ru", "Ru", "Ru", "Ta", "Ta", "Ta", "Ta", "Ta", "Ta", "Ta", "Ta", "Ru", "Ru", "Ru", "Ru", "Ru", "Ru", "Ru", "Ru"], "cartesian_positions_angstrom": [[4.152, 3.695, -14.861], [-0.003, 3.693, -14.86], [4.152, -0.394, -14.97], [-0.004, -0.394, -14.97], [6.23, 5.911, -14.759], [2.075, 5.911, -14.759], [2.074, 1.546, -14.817], [6.23, 1.546, -14.817], [6.23, 3.726, -13.171], [2.074, 3.727, -13.171], [4.152, 5.806, -13.061], [4.152, 1.648, -13.052], [-0.004, 5.806, -13.062], [-0.004, 1.647, -13.05], [2.074, -0.426, -12.986], [6.23, -0.426, -12.986], [6.23, 5.728, -11.578], [2.073, 5.728, -11.578], [6.229, 1.707, -11.583], [2.074, 1.707, -11.583], [4.152, 3.731, -11.561], [-0.004, 3.731, -11.561], [4.152, -0.436, -11.545], [-0.004, -0.437, -11.542], [6.234, 6.016, -8.925], [2.078, 6.016, -8.925], [6.233, 1.935, -8.93], [2.078, 1.935, -8.93], [0.0, 6.235, -7.283], [-0.0, 2.079, -7.28], [4.156, 6.235, -7.283], [4.155, 2.079, -7.28], [0.0, 0.0, -5.901], [0.0, 4.156, -5.901], [4.156, 8.311, -5.901], [4.156, 4.156, -5.901], [6.233, 0.0, -4.554], [6.233, 4.156, -4.554], [2.078, 0.0, -4.554], [2.078, 4.156, -4.554], [6.233, 6.233, -2.951], [6.233, 2.078, -2.951], [2.078, 6.233, -2.951], [2.078, 2.078, -2.951], [0.0, 6.233, -1.348], [0.0, 2.078, -1.348], [4.156, 6.233, -1.348], [4.156, 2.078, -1.348], [0.0, 0.0, 0.0], [0.0, 4.156, 0.0], [4.156, 8.311, 0.0], [4.156, 4.156, 0.0], [6.233, 0.0, 1.348], [6.233, 4.156, 1.348], [2.078, 0.0, 1.348], [2.078, 4.156, 1.348], [6.233, 6.233, 2.951], [6.233, 2.078, 2.951], [2.078, 6.233, 2.951], [2.078, 2.078, 2.951], [0.0, 6.233, 4.554], [0.0, 2.078, 4.554], [4.156, 6.233, 4.554], [4.156, 2.078, 4.554], [0.0, 0.0, 5.901], [0.0, 4.156, 5.901], [4.156, 8.311, 5.901], [4.156, 4.156, 5.901], [6.267, -0.057, 7.317], [6.214, 4.107, 7.187], [2.044, -0.058, 7.318], [2.097, 4.106, 7.188], [6.136, 6.086, 8.897], [2.175, 6.086, 8.898], [2.156, 2.076, 8.882], [6.156, 2.076, 8.88], [8.311, 5.364, 10.307], [8.311, 2.835, 10.292], [4.156, 6.847, 10.39], [4.156, 2.747, 10.389], [2.102, -0.036, 12.712], [6.212, -0.035, 12.712], [4.158, 6.083, 12.678], [8.311, 6.024, 12.703], [4.158, 2.042, 12.692], [8.31, 2.178, 12.709], [2.12, 4.094, 12.817], [6.194, 4.094, 12.819], [8.312, -0.05, 14.023], [2.08, 6.192, 14.204], [4.158, -0.052, 14.173], [6.234, 6.193, 14.208], [2.084, 2.03, 14.25], [6.23, 2.029, 14.256], [4.157, 4.105, 14.376], [8.313, 4.105, 14.389], [0.003, 6.306, 15.955], [0.004, 1.893, 15.911], [4.154, 6.285, 15.991], [2.072, -0.101, 16.113], [4.154, 1.918, 15.944], [6.241, -0.1, 16.114], [2.071, 4.144, 16.057], [6.242, 4.145, 16.055], [4.157, -0.061, 17.902], [2.074, 6.161, 17.841], [4.157, 4.087, 17.613], [2.074, 2.035, 17.645], [8.313, -0.06, 17.896], [6.24, 6.161, 17.836], [8.312, 4.089, 17.604], [6.24, 2.035, 17.638], [2.079, 0.064, 19.542], [8.311, 6.034, 19.492], [2.078, 3.979, 19.55], [8.31, 2.144, 19.52], [6.234, 0.064, 19.541], [4.158, 6.034, 19.492], [6.236, 3.978, 19.548], [4.159, 2.142, 19.519], [4.157, -0.078, 21.098], [2.08, 6.175, 21.093], [4.157, 4.077, 21.486], [2.08, 2.027, 21.474], [8.312, -0.08, 21.092], [6.233, 6.175, 21.094], [8.312, 4.077, 21.489], [6.234, 2.026, 21.476], [2.077, -0.209, 23.043], [8.312, 6.288, 23.051], [2.08, 4.236, 23.08], [8.312, 1.868, 23.03], [6.236, -0.21, 23.044], [4.156, 6.287, 23.049], [6.233, 4.236, 23.079], [4.156, 1.87, 23.033], [4.156, -0.098, 24.948], [2.079, 6.17, 24.997], [4.157, 4.099, 24.751], [2.078, 2.004, 24.673], [8.312, -0.096, 24.95], [6.234, 6.17, 24.997], [8.312, 4.098, 24.749], [6.235, 2.004, 24.673]]}}, {"contact_face": "(001)", "contact_strains_percent": [1.7, 1.7], "area_angstrom2": 86.3, "formula": "Al27As47In20Ru45Ta36", "electron_barrier_eV": 0.73, "hole_barrier_eV": 0.63, "interface_energy_J_per_m2": 0.59, "rough_electron_barriers_at_the_semiconductors_upper_and_lower_faces_from_the_field_in_its_middle_eV": [0.87, 0.59], "k_mesh": [4, 4, 1], "largest_force_eV_per_angstrom": 0.098, "relaxation_settled": true, "thickest_mixed_layer_angstrom": 0.0, "contact_atoms": 81, "contact_atoms_over_3.6_angstrom_from_the_semiconductors": 46, "structure_from_the_learned_potential": {"lattice_angstrom": [[4.156, 8.311, 0.0], [-8.311, 4.156, 0.0], [-4.128, -3.138, 41.369]], "species": ["Ru", "Ru", "Ru", "Ru", "Ru", "Ru", "Ru", "Ru", "Ru", "Ta", "Ta", "Ta", "Ta", "Ta", "Ta", "Ta", "Ta", "Ta", "Ru", "Ru", "Ru", "Ru", "Ru", "Ru", "Ru", "Ru", "Ru", "As", "As", "Al", "Al", "As", "Al", "Al", "Al", "Al", "As", "As", "As", "As", "As", "In", "In", "In", "In", "In", "As", "As", "As", "As", "As", "Al", "Al", "Al", "Al", "Al", "As", "As", "As", "As", "As", "In", "In", "In", "In", "In", "As", "As", "As", "As", "As", "Al", "Al", "Al", "Al", "Al", "As", "As", "As", "As", "As", "In", "In", "In", "In", "In", "As", "As", "As", "As", "As", "Al", "Al", "Al", "Al", "Al", "As", "As", "As", "As", "As", "In", "In", "In", "In", "In", "As", "As", "As", "As", "As", "Al", "Al", "As", "As", "Al", "As", "Al", "As", "Al", "Al", "Ru", "Ru", "Ru", "Ru", "Ru", "Ru", "Ru", "Ru", "Ru", "Ta", "Ta", "Ta", "Ta", "Ta", "Ta", "Ta", "Ta", "Ta", "Ru", "Ru", "Ru", "Ru", "Ru", "Ru", "Ru", "Ru", "Ru", "Ta", "Ta", "Ta", "Ta", "Ta", "Ta", "Ta", "Ta", "Ta", "Ru", "Ru", "Ru", "Ru", "Ru", "Ru", "Ru", "Ru", "Ru", "Ta", "Ta", "Ta", "Ta", "Ta", "Ta", "Ta", "Ta", "Ta"], "cartesian_positions_angstrom": [[-1.142, 8.139, -17.282], [-1.112, 1.248, -17.301], [1.65, 6.754, -17.277], [-6.64, 4.026, -17.367], [-5.259, 6.748, -17.109], [0.25, 3.982, -17.142], [-3.887, 9.545, -17.143], [-2.522, 5.343, -17.123], [-3.895, 2.637, -17.252], [-0.438, 6.069, -15.628], [0.972, 8.829, -15.649], [-3.198, 7.447, -15.601], [-5.964, 8.849, -15.604], [-1.812, 10.248, -15.621], [-4.538, 11.644, -15.625], [-7.349, 6.055, -15.614], [-4.602, 4.673, -15.499], [-1.827, 3.304, -15.501], [-1.124, 8.109, -14.158], [-1.089, 1.186, -14.149], [1.668, 6.756, -14.132], [-6.682, 3.968, -14.077], [-5.329, 6.796, -14.071], [-3.929, 2.541, -14.092], [0.269, 4.045, -14.074], [-2.551, 5.463, -14.049], [-3.855, 9.537, -14.002], [0.886, 1.913, -12.672], [-0.308, 6.198, -12.635], [-5.858, 8.9, -12.58], [0.973, 8.884, -12.575], [-3.273, 7.524, -12.521], [-1.762, 10.152, -12.535], [3.723, 7.52, -12.489], [-4.036, 4.067, -12.116], [-0.14, 3.963, -11.479], [-6.196, 4.017, -10.758], [2.258, 8.3, -10.538], [-1.848, 8.388, -10.531], [-2.266, 4.096, -10.364], [1.972, 4.191, -10.264], [-6.18, 6.046, -8.942], [-2.118, 10.415, -8.864], [-2.072, 6.281, -8.893], [2.009, 6.335, -8.814], [-2.037, 2.002, -8.813], [-4.161, 2.053, -7.258], [-4.148, 6.234, -7.276], [-4.185, 10.411, -7.25], [0.065, 2.059, -7.269], [-0.044, 6.251, -7.228], [-4.156, 4.156, -5.901], [-4.156, 8.311, -5.901], [0.0, 0.0, -5.901], [0.0, 4.156, -5.901], [0.0, 8.311, -5.901], [-6.233, 4.156, -4.554], [-6.233, 8.311, -4.554], [2.078, 8.311, -4.554], [-2.078, 4.156, -4.554], [-2.078, 8.311, -4.554], [-2.078, 10.389, -2.951], [-6.233, 6.233, -2.951], [2.078, 6.233, -2.951], [-2.078, 2.078, -2.951], [-2.078, 6.233, -2.951], [-4.156, 2.078, -1.348], [-4.156, 6.233, -1.348], [-4.156, 10.389, -1.348], [0.0, 2.078, -1.348], [0.0, 6.233, -1.348], [-4.156, 4.156, 0.0], [-4.156, 8.311, 0.0], [0.0, 0.0, 0.0], [0.0, 4.156, 0.0], [0.0, 8.311, 0.0], [-6.233, 4.156, 1.348], [-6.233, 8.311, 1.348], [2.078, 8.311, 1.348], [-2.078, 4.156, 1.348], [-2.078, 8.311, 1.348], [-2.078, 10.389, 2.951], [-6.233, 6.233, 2.951], [2.078, 6.233, 2.951], [-2.078, 2.078, 2.951], [-2.078, 6.233, 2.951], [-4.156, 2.078, 4.554], [-4.156, 6.233, 4.554], [-4.156, 10.389, 4.554], [0.0, 2.078, 4.554], [0.0, 6.233, 4.554], [-4.156, 4.156, 5.901], [-4.156, 8.311, 5.901], [0.0, 0.0, 5.901], [0.0, 4.156, 5.901], [0.0, 8.311, 5.901], [-6.266, 4.204, 7.298], [-6.236, 8.204, 7.256], [2.077, 8.342, 7.292], [-2.06, 4.196, 7.198], [-2.069, 8.373, 7.231], [2.022, 6.159, 8.765], [-1.889, 6.295, 8.791], [-2.018, 10.443, 8.869], [-2.219, 2.188, 8.863], [-6.386, 6.207, 9.066], [-3.945, 5.731, 10.282], [-4.208, 10.082, 10.332], [-0.08, 10.107, 10.495], [0.125, 6.148, 10.546], [-0.289, 2.484, 10.601], [-3.865, 7.903, 11.31], [-0.335, 4.399, 12.415], [-7.205, 4.168, 12.606], [-1.656, 8.493, 12.615], [-4.513, 2.95, 12.619], [-1.689, 1.578, 12.635], [-3.181, 5.523, 12.65], [-6.039, 7.218, 12.702], [0.94, 7.098, 12.677], [-4.612, 10.114, 12.731], [-3.899, 7.833, 14.028], [-2.441, 3.564, 14.083], [3.044, 7.869, 14.171], [-5.286, 5.011, 14.148], [-1.141, 6.405, 14.145], [1.66, 5.065, 14.183], [-2.48, 10.571, 14.228], [0.275, 2.212, 14.258], [0.268, 9.136, 14.272], [-3.177, 5.716, 15.626], [-0.382, 4.323, 15.689], [-5.946, 7.122, 15.71], [-4.558, 2.928, 15.714], [-1.788, 8.48, 15.717], [-7.345, 4.328, 15.753], [-4.568, 9.894, 15.746], [0.992, 7.105, 15.767], [-1.79, 1.546, 15.78], [-2.48, 3.66, 17.165], [-3.874, 7.777, 17.168], [3.066, 7.796, 17.425], [1.661, 5.007, 17.454], [-5.246, 5.03, 17.191], [0.303, 2.285, 17.428], [-2.464, 10.544, 17.417], [-1.111, 6.393, 17.2], [0.273, 9.182, 17.442], [-7.199, 4.382, 19.06], [-4.433, 3.191, 19.077], [-1.822, 1.69, 19.069], [-4.538, 9.744, 19.062], [-1.921, 8.231, 19.074], [0.868, 7.044, 19.076], [-5.706, 7.006, 19.096], [-3.177, 5.712, 19.122], [-0.627, 4.459, 19.099], [0.312, 2.289, 20.522], [-5.261, 4.997, 20.995], [-2.49, 3.618, 20.994], [3.068, 7.807, 20.452], [-2.459, 10.536, 20.49], [0.246, 9.185, 20.506], [1.678, 5.024, 20.712], [-3.865, 7.81, 21.034], [-1.077, 6.418, 21.02], [-7.452, 4.294, 22.388], [-4.615, 2.822, 22.415], [-1.731, 1.44, 22.389], [-4.506, 10.028, 22.382], [-1.734, 8.599, 22.432], [1.093, 7.232, 22.381], [-6.036, 7.068, 22.413], [-3.174, 5.708, 22.459], [-0.363, 4.23, 22.418]]}, "structure_relaxed_in_r2scan": {"lattice_angstrom": [[4.156, 8.311, 0.0], [-8.311, 4.156, 0.0], [-4.259, -3.139, 41.258]], "species": ["Ru", "Ru", "Ru", "Ru", "Ru", "Ru", "Ru", "Ru", "Ru", "Ta", "Ta", "Ta", "Ta", "Ta", "Ta", "Ta", "Ta", "Ta", "Ru", "Ru", "Ru", "Ru", "Ru", "Ru", "Ru", "Ru", "Ru", "As", "As", "Al", "Al", "As", "Al", "Al", "Al", "Al", "As", "As", "As", "As", "As", "In", "In", "In", "In", "In", "As", "As", "As", "As", "As", "Al", "Al", "Al", "Al", "Al", "As", "As", "As", "As", "As", "In", "In", "In", "In", "In", "As", "As", "As", "As", "As", "Al", "Al", "Al", "Al", "Al", "As", "As", "As", "As", "As", "In", "In", "In", "In", "In", "As", "As", "As", "As", "As", "Al", "Al", "Al", "Al", "Al", "As", "As", "As", "As", "As", "In", "In", "In", "In", "In", "As", "As", "As", "As", "As", "Al", "Al", "As", "As", "Al", "As", "Al", "As", "Al", "Al", "Ru", "Ru", "Ru", "Ru", "Ru", "Ru", "Ru", "Ru", "Ru", "Ta", "Ta", "Ta", "Ta", "Ta", "Ta", "Ta", "Ta", "Ta", "Ru", "Ru", "Ru", "Ru", "Ru", "Ru", "Ru", "Ru", "Ru", "Ta", "Ta", "Ta", "Ta", "Ta", "Ta", "Ta", "Ta", "Ta", "Ru", "Ru", "Ru", "Ru", "Ru", "Ru", "Ru", "Ru", "Ru", "Ta", "Ta", "Ta", "Ta", "Ta", "Ta", "Ta", "Ta", "Ta"], "cartesian_positions_angstrom": [[-1.061, 8.159, -17.241], [-1.031, 1.24, -17.234], [1.734, 6.762, -17.231], [-6.573, 4.011, -17.414], [-5.199, 6.752, -17.05], [0.331, 3.964, -17.053], [-3.815, 9.546, -17.291], [-2.462, 5.354, -17.049], [-3.82, 2.628, -17.202], [-0.368, 6.065, -15.621], [1.042, 8.849, -15.643], [-3.132, 7.483, -15.615], [-5.88, 8.846, -15.605], [-1.779, 10.329, -15.605], [-4.387, 11.648, -15.596], [-7.228, 5.984, -15.543], [-4.597, 4.66, -15.456], [-1.76, 3.315, -15.492], [-1.037, 8.11, -14.147], [-1.006, 1.176, -14.146], [1.74, 6.777, -14.134], [-6.574, 3.99, -13.586], [-5.217, 6.838, -13.971], [-3.868, 2.544, -14.057], [0.364, 4.054, -14.01], [-2.463, 5.52, -14.0], [-3.781, 9.544, -13.989], [0.89, 1.966, -12.606], [-0.249, 6.213, -12.623], [-5.798, 8.965, -12.57], [1.089, 8.9, -12.583], [-3.206, 7.488, -12.552], [-1.638, 10.052, -12.515], [3.652, 7.502, -12.483], [-3.828, 4.072, -12.107], [-0.014, 4.013, -11.41], [-5.97, 4.024, -10.788], [2.273, 8.306, -10.491], [-1.832, 8.314, -10.523], [-2.139, 4.084, -10.311], [2.118, 4.243, -10.241], [-6.194, 6.074, -9.005], [-2.183, 10.392, -8.914], [-2.067, 6.238, -8.826], [1.995, 6.361, -8.778], [-2.041, 1.991, -8.765], [-4.208, 2.054, -7.282], [-4.179, 6.225, -7.279], [-4.192, 10.418, -7.236], [0.087, 2.06, -7.266], [-0.042, 6.245, -7.193], [-4.156, 4.156, -5.901], [-4.156, 8.311, -5.901], [0.0, 0.0, -5.901], [0.0, 4.156, -5.901], [0.0, 8.311, -5.901], [-6.233, 4.156, -4.554], [-6.233, 8.311, -4.554], [2.078, 8.311, -4.554], [-2.078, 4.156, -4.554], [-2.078, 8.311, -4.554], [-2.078, 10.389, -2.951], [-6.233, 6.233, -2.951], [2.078, 6.233, -2.951], [-2.078, 2.078, -2.951], [-2.078, 6.233, -2.951], [-4.156, 2.078, -1.348], [-4.156, 6.233, -1.348], [-4.156, 10.389, -1.348], [0.0, 2.078, -1.348], [0.0, 6.233, -1.348], [-4.156, 4.156, 0.0], [-4.156, 8.311, 0.0], [0.0, 0.0, 0.0], [0.0, 4.156, 0.0], [0.0, 8.311, 0.0], [-6.233, 4.156, 1.348], [-6.233, 8.311, 1.348], [2.078, 8.311, 1.348], [-2.078, 4.156, 1.348], [-2.078, 8.311, 1.348], [-2.078, 10.389, 2.951], [-6.233, 6.233, 2.951], [2.078, 6.233, 2.951], [-2.078, 2.078, 2.951], [-2.078, 6.233, 2.951], [-4.156, 2.078, 4.554], [-4.156, 6.233, 4.554], [-4.156, 10.389, 4.554], [0.0, 2.078, 4.554], [0.0, 6.233, 4.554], [-4.156, 4.156, 5.901], [-4.156, 8.311, 5.901], [0.0, 0.0, 5.901], [0.0, 4.156, 5.901], [0.0, 8.311, 5.901], [-6.26, 4.199, 7.286], [-6.233, 8.234, 7.237], [2.081, 8.369, 7.292], [-2.056, 4.202, 7.208], [-2.073, 8.376, 7.223], [2.011, 6.181, 8.762], [-1.912, 6.309, 8.794], [-1.998, 10.433, 8.875], [-2.164, 2.206, 8.909], [-6.367, 6.23, 8.999], [-3.978, 5.734, 10.275], [-4.216, 10.11, 10.325], [-0.055, 10.062, 10.501], [0.102, 6.159, 10.529], [-0.168, 2.468, 10.636], [-3.884, 7.916, 11.285], [-0.397, 4.421, 12.417], [-7.34, 4.23, 12.624], [-1.727, 8.491, 12.645], [-4.586, 2.96, 12.594], [-1.811, 1.546, 12.69], [-3.231, 5.527, 12.65], [-6.072, 7.167, 12.718], [0.906, 7.084, 12.676], [-4.668, 10.112, 12.726], [-3.952, 7.831, 13.997], [-2.498, 3.555, 14.066], [2.987, 7.847, 14.194], [-5.384, 5.003, 14.097], [-1.192, 6.407, 14.114], [1.618, 5.047, 14.184], [-2.537, 10.573, 14.223], [0.209, 2.153, 14.265], [0.224, 9.126, 14.269], [-3.238, 5.71, 15.626], [-0.447, 4.313, 15.703], [-6.018, 7.106, 15.729], [-4.613, 2.928, 15.728], [-1.853, 8.48, 15.724], [-7.409, 4.322, 15.814], [-4.624, 9.879, 15.78], [0.924, 7.086, 15.794], [-1.849, 1.541, 15.831], [-2.538, 3.658, 17.156], [-3.928, 7.768, 17.142], [3.003, 7.794, 17.42], [1.606, 4.989, 17.423], [-5.295, 5.026, 17.165], [0.255, 2.284, 17.451], [-2.512, 10.545, 17.377], [-1.168, 6.384, 17.168], [0.208, 9.184, 17.387], [-7.26, 4.379, 19.051], [-4.477, 3.202, 19.057], [-1.868, 1.682, 19.06], [-4.587, 9.748, 19.037], [-1.981, 8.214, 19.056], [0.81, 7.039, 19.042], [-5.754, 6.982, 19.083], [-3.228, 5.706, 19.047], [-0.692, 4.442, 19.076], [0.251, 2.257, 20.668], [-5.29, 5.006, 20.959], [-2.547, 3.628, 20.962], [3.008, 7.788, 20.429], [-2.495, 10.537, 20.426], [0.193, 9.186, 20.423], [1.613, 5.001, 20.646], [-3.908, 7.786, 20.964], [-1.158, 6.404, 20.959], [-7.476, 4.203, 22.35], [-4.683, 2.798, 22.39], [-1.887, 1.406, 22.361], [-4.55, 10.012, 22.349], [-1.779, 8.603, 22.409], [1.013, 7.235, 22.332], [-6.012, 7.096, 22.369], [-3.22, 5.715, 22.437], [-0.441, 4.308, 22.37]]}}], "notes_on_the_results": {"notes": ["in cell 2 the two interfaces together are rich in the semiconductor's anions, as the search could choose among a face's endings and add atoms; a real contact with fewer to draw on could have another barrier", "the chemical potentials given are in the middle of the range that the two crystals allow; the search could add or remove atoms at those, as if from a reservoir, and the interface energy includes what that gained; had the two crystals been their only source, with pure elements left over, the same cells would give about 1.3 J/m², or less if those elements reacted in turn", "the learned potential has this contact's own cell up to 4% from r²SCAN's, so its choice of cells, and the strain energy that the interface energy rests on, are less sure"]}, "run_times": ["structure search with the learned potential PET-MAD, 7 runs (107 to 205 atoms): 271 to 1,079 s each on 16 vCPUs (AMD EPYC, Intel Xeon).", "r²SCAN relaxation in our DFT code, 3 runs (132 to 175 atoms): 354 to 849 s each on 16 vCPUs (AMD EPYC, Intel Xeon).", "r²SCAN single point in our DFT code (132 atoms): 712 s on 16 vCPUs (AMD EPYC).", "r²SCAN relaxation in our DFT code (205 atoms): 838 s on 60 vCPUs (AMD EPYC).", "r²SCAN single point in our DFT code, 3 runs (144 to 205 atoms): 181 to 300 s each on 60 vCPUs (AMD EPYC)."]}